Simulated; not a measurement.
{"formula": "BaAl4S7", "space_group": "Pmn2_1", "property": "piezoelectric response", "method": {"name": "r²SCAN, from the Berry phases and stresses of strained cells, the Born charges and the vibrations at Γ, at 0 K", "program": "dft", "known_error": "In our tests of r²SCAN on three crystals like wurtzite, d₃₃ was 2 to 20% from the measured one, and a soft crystal's coefficients, or those whose electrons' and atoms' parts largely cancel, can be much further off."}, "notes": ["The coefficients are the independent ones of one domain, in Voigt's notation, with x along a and y in the plane of a and b. e is for a held strain, and d for a free crystal.", "The remaining notes are on the crystal's structure and ground state.", "The gap in r²SCAN is typically 20 to 30% too narrow, by our tests."], "values": {"largest_longitudinal_e_C_per_m2": 0.36, "largest_longitudinal_d_pC_per_N": 5.8, "largest_shear_d_pC_per_N": 11.2, "size_of_hydrostatic_d_pC_per_N": 0.4, "largest_longitudinal_g_mV_m_per_N": 44.4, "largest_thickness_coupling_k2_percent": 1.3, "largest_shear_thickness_coupling_k2_percent": 2.1, "largest_clamped_film_e31f_C_per_m2": 0.34, "largest_harvesting_figure_GPa": 1.0, "e_C_per_m2": {"e15": 0.21, "e24": 0.12, "e31": 0.13, "e32": 0.16, "e33": -0.36}, "d_pC_per_N": {"d15": 11.2, "d24": 6.0, "d31": 2.9, "d32": 2.5, "d33": -5.8}, "elastic_constants_GPa": {"C11": 59.1, "C12": 22.1, "C13": 17.3, "C22": 73.0, "C23": 15.2, "C33": 77.8, "C44": 20.4, "C55": 18.8, "C66": 15.7}}, "structure": {"cell": {"a": 14.908, "b": 6.253, "c": 5.924}, "sites": [["Ba", "2a", 0, 0.1566, 0], ["Al", "4b", 0.1194, 0.6711, 0.4009], ["Al", "4b", 0.2479, 0.1848, 0.4179], ["S", "2a", 0, 0.856, 0.5152], ["S", "4b", 0.1168, 0.3283, 0.5058], ["S", "4b", 0.1193, 0.6939, 0.0232], ["S", "4b", 0.2511, 0.1672, 0.0286]], "relaxed_in": "r²SCAN", "starting_structure": "a measured one from the Crystallography Open Database"}, "ground_state": {"method": "r²SCAN", "program": "dft", "energy_above_hull_meV_per_atom": 0, "magnetic_order": "none"}, "notes_on_the_results": {"notes": ["The longitudinal e is largest in size along c, at −0.36 C/m². Of that, +0.40 comes from the electrons with the atoms held, and −0.76 from the atoms' shifts.", "A plate's most nearly longitudinal thickness vibration has a coupling k² of up to 1.3%, with the plate's normal along c. Along it, the static permittivity with the cell held is 14.5, and the stiffness against stretching is 78 GPa. A shear thickness vibration's k² is up to 2.1%, with the normal along a. Its motion is along (x, y, z) = (0.00, 0.00, 1.00), with an e of 0.21 C/m² in size and a stiffness at zero field of 18.8 GPa. The static permittivity along that normal is 12.5.", "In a film that its substrate holds in the plane, the transverse coefficient e₃₁,f, which is the charge on its faces for a stretch in the plane, is up to 0.34 C/m² in size, with the film's normal along (x, y, z) = (0.89, 0.00, 0.46). With that normal, e₃₁,f is −0.34 C/m² for a stretch along (x, y, z) = (−0.46, 0.00, 0.89), against +0.02 for one across that. Of the −0.34, +0.33 comes from the electrons with the atoms held, and −0.67 from the atoms' shifts. The harvesting figure e₃₁,f²/ε is up to 1.0 GPa, with the normal along (x, y, z) = (0.89, 0.00, 0.45), where the film's relative permittivity is 12.9.", "In size, the largest longitudinal d is 5.8 pC/N, along c. The largest voltage coefficient g of a plate with electrodes on its faces, which is d over the free crystal's permittivity, both along its normal, is 44.4 mV m/N, along c. The largest shear coefficient of any cut is 11.2 pC/N in size, with the field along a, and the shear in a plane that contains the field. The hydrostatic coefficient, which is the polarisation that an equal pressure on all sides gives, is 0.4 pC/N in size. For a field along the polar axis, in whichever sense gives the larger result, the least of the three principal strain coefficients is −2.9 pC/N."]}, "run_times": {"this_property": ["r²SCAN DFPT Γ-point phonons, permittivity and Born charges with their ground state (24 atoms, 18 k-points, 18-point k-mesh for the density and further k-points of its own for the field's response): 72 s on 16 vCPUs (AMD EPYC).", "r²SCAN DFPT Γ-point phonons with their ground state (24 atoms, 72 k-points): 2.1 min on 16 vCPUs (AMD EPYC).", "r²SCAN single point with Berry-phase polarisation, 4 runs (24 atoms, 40 k-points): 57 to 70 s each on 4 vCPUs (AMD EPYC), summing to 4.2 min.", "r²SCAN single point with Berry-phase polarisation, 3 runs (24 atoms, 40 k-points): 32 to 34 s each on 16 vCPUs (AMD EPYC), summing to 99 s.", "Together these used 95 vCPU-minutes."]}}